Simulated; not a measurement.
{"material": "amorphous SiO₂/largely crystalline HfO₂ with an oxide layer of 75% La and 25% Ba", "family": "dipole layers between amorphous silica and largely crystalline hafnia", "design": {"dopant": "La", "codopant": "Ba", "share": 25}, "added_cations_1e14_per_cm2": {"Ba": 1.81, "La": 5.44}, "method": "Learned potentials made this structure. NEP89 quenched the two films, and PET-MAD relaxed them, and then, with every mass set to 25 u, melted the middle of the stack at 5000 K, held it at 3200 K for 4.5 ps, cooled it to 1400 K in 9 ps and then to 100 K, and relaxed it. r²SCAN at 500 eV (PAW, Γ point, dipole correction) then relaxed it for up to 12 steps, towards 0.12 eV/Å. Atoms tagged 0 stayed where the potentials put them, and those tagged 2 moved as one body. The undoped stacks' and crystalline oxides' values were calculated beforehand in the DFT code, with the same PAW files. A threshold shift is the vacuum step of a blank, which is the same stack with a layer of HfO₂, less this stack's.", "check_against_measurements": "This method missed its check: for six elements, differences between mean shifts were 0.32 V off, where 0.25 was allowed and predicting no change gives 0.44. That supports a large change's direction, and not its size. The other quantities are unchecked. No measured shift was compared for Ba.", "limits": "There is no silicon channel, gate metal or fixed charge, and the layer was put at the interface by hand. The potentials have no explicit long-range electrostatics. PET-MAD's energies favour large dipoles more than r²SCAN's do, so it probably exaggerates differences between layers. The slab's free faces can set its gap. The melt's height is fixed by an assumed volume for each oxide, which the added thickness mostly repeats.", "note": "This is one small glass. Its step scatters from glass to glass by 0.6 to 1.2 V, depending on the layer, so only the mean of many is a prediction. A state's shares are as the DFT code divides it among the atoms, and another division would give other shares.", "zero_of_the_shifts": "The blank only adds HfO₂ to HfO₂, which should shift nothing, yet its vacuum step lies 0.26 ± 0.05 V from that of the stack with no layer, for an unknown cause. So the zero of these shifts is unsure by about that much, and those from the blank were mostly more negative than the measured ones.", "threshold_shift_of_all_cells_V": {"mean": -0.888, "standard_error": 0.074, "cells": 128, "mean_from_the_stack_with_no_layer": -0.624}, "r2SCAN": {"vacuum_step_hafnia_less_silica_eV": -1.099, "slab_gap_eV": 4.125, "highest_filled_state_shares": {"Si": 0.05, "O": 0.92, "Hf": 0.0, "La": 0.0, "Ba": 0.03}, "lowest_empty_state_shares": {"Si": 0.0, "O": 0.43, "Hf": 0.54, "La": 0.02, "Ba": 0.01}, "threshold_shift_V": -0.527, "largest_force_left_eV_per_angstrom": 0.105, "dopants": {"Ba": {"effective_coordination_number": 5.95, "oxygen_bond_angstrom": 2.727, "share_of_its_oxygens_on_Si": 0.71, "share_of_its_oxygens_on_Hf": 0.36}, "La": {"effective_coordination_number": 5.64, "oxygen_bond_angstrom": 2.445, "share_of_its_oxygens_on_Si": 0.46, "share_of_its_oxygens_on_Hf": 0.54}}, "Si_O_Si_bridges": 42, "oxygens_on_one_Si": 12, "O_O_bonds": 0}, "structure_from_the_learned_potentials": {"cell_angstrom": [10.5, 10.5, 30.0], "elements": "Si Si O O Si O O Si O Si Si Si O O O O Si Si O O O O Si O O O O O Si O Si O O O O O Si O Si O Si O O O O O O O O O Si O Si Si Si Si O Si O O O O O Si Si O O O O O O Si O O O O O O Hf O O O O O Hf O O Hf O Hf O O Hf O O O Hf Hf O Hf Hf O O Hf O O O O Hf Hf O Hf Hf Hf O O O O Hf O O O O O O O Hf O Hf Hf O O Hf O O O O Hf Hf Hf O Hf O O O La La Ba O La La La La O O O O O O O Ba O O", "tags": "1001111011100101110100101010010110101001110001111110100011100001001110101122122121122222211111211212222112122221212111122211111121222121212111221111111111111111111", "positions_angstrom": [[4.645, 4.969, 14.361], [10.06, 7.42, 6.506], [2.42, 7.739, 7.644], [6.068, 10.298, 11.114], [1.633, 0.959, 12.232], [0.718, 3.424, 9.703], [5.848, 5.746, 10.167], [6.4, 3.985, 7.052], [6.542, 9.369, 13.693], [1.09, 8.855, 16.209], [8.083, 2.62, 11.475], [7.18, 6.887, 6.2], [9.618, 8.591, 7.558], [0.389, 10.297, 12.315], [2.889, 2.609, 8.569], [0.663, 9.357, 9.887], [0.471, 3.699, 11.29], [7.223, 4.91, 9.794], [6.654, 5.325, 6.11], [0.988, 5.03, 11.912], [2.307, 5.9, 5.849], [6.117, 7.909, 5.469], [4.71, 5.183, 11.212], [0.992, 3.598, 7.043], [4.036, 4.044, 10.283], [8.722, 7.001, 5.64], [9.752, 7.92, 11.615], [6.251, 1.048, 8.616], [8.091, 9.01, 7.923], [5.189, 4.843, 12.744], [3.432, 8.661, 8.495], [2.251, 0.72, 10.756], [2.529, 0.795, 13.533], [0.709, 1.144, 8.49], [6.984, 3.642, 10.81], [4.889, 4.062, 7.622], [8.408, 6.938, 11.609], [2.571, 5.163, 8.323], [4.986, 8.916, 6.094], [3.68, 8.236, 9.986], [1.57, 0.118, 9.396], [1.883, 8.216, 11.985], [0.806, 8.001, 5.602], [0.138, 6.085, 7.267], [6.625, 2.439, 6.471], [7.082, 7.897, 11.539], [8.127, 1.325, 10.506], [8.415, 6.183, 13.012], [9.367, 3.564, 11.414], [8.382, 5.96, 10.278], [3.384, 7.834, 11.488], [2.778, 10.134, 8.487], [0.489, 8.913, 11.43], [1.266, 2.675, 8.378], [3.678, 4.028, 8.689], [6.469, 0.862, 6.992], [3.567, 6.266, 11.572], [6.148, 9.038, 12.167], [7.857, 2.256, 13.013], [7.447, 4.266, 8.252], [7.717, 10.283, 6.936], [4.834, 8.659, 7.7], [3.55, 8.438, 5.408], [7.015, 0.33, 9.896], [1.484, 5.181, 7.097], [7.299, 7.582, 7.686], [10.249, 8.635, 15.32], [7.852, 9.526, 9.412], [0.925, 2.403, 12.26], [5.354, 0.035, 6.067], [4.532, 8.595, 12.372], [2.321, 7.546, 6.03], [2.544, 6.064, 19.028], [4.036, 4.472, 17.364], [3.613, 4.333, 24.541], [6.058, 7.827, 24.589], [7.673, 0.877, 20.976], [6.378, 6.075, 22.777], [7.495, 0.827, 23.057], [2.45, 2.424, 18.721], [3.657, 6.072, 22.581], [1.098, 10.375, 16.823], [2.542, 7.768, 20.92], [8.912, 9.575, 22.58], [7.495, 4.326, 23.063], [8.866, 7.828, 24.538], [3.612, 0.828, 24.532], [2.246, 7.824, 23.059], [6.053, 0.823, 24.582], [0.772, 1.008, 18.491], [4.951, 3.964, 20.242], [8.051, 10.439, 15.994], [8.228, 9.548, 20.171], [5.717, 5.973, 15.12], [8.859, 0.829, 24.533], [7.48, 7.766, 20.911], [9.355, 4.133, 17.11], [10.16, 6.075, 24.166], [0.867, 4.405, 17.276], [2.246, 4.326, 23.063], [4.911, 9.573, 24.16], [6.377, 2.577, 22.775], [1.132, 9.576, 22.779], [8.644, 6.187, 20.209], [9.627, 8.112, 19.662], [6.057, 4.322, 24.592], [3.978, 0.722, 16.5], [8.905, 2.58, 22.581], [4.909, 6.074, 24.168], [2.243, 0.827, 23.061], [3.656, 2.583, 22.582], [8.031, 1.248, 17.49], [7.498, 7.825, 23.062], [3.693, 2.381, 20.425], [1.127, 6.075, 22.772], [10.139, 2.02, 17.1], [4.602, 0.665, 19.852], [3.934, 8.918, 18.716], [8.812, 2.509, 20.473], [8.864, 4.333, 24.538], [3.659, 9.573, 22.576], [1.126, 2.576, 22.771], [2.323, 0.95, 21.015], [5.458, 8.844, 16.408], [2.53, 4.229, 20.914], [8.316, 5.595, 18.311], [1.061, 7.629, 19.377], [4.979, 3.453, 14.86], [10.158, 9.575, 24.168], [3.993, 5.796, 20.431], [0.808, 7.823, 24.588], [0.802, 0.827, 24.59], [4.908, 2.576, 24.167], [7.126, 9.806, 18.558], [0.806, 4.323, 24.589], [7.934, 4.352, 20.906], [3.615, 7.826, 24.531], [3.201, 9.695, 20.405], [10.157, 2.576, 24.165], [1.379, 4.302, 19.18], [9.393, 0.556, 19.153], [5.169, 10.336, 17.886], [6.382, 9.574, 22.769], [8.905, 6.077, 22.58], [6.114, 1.685, 17.79], [3.854, 6.887, 17.031], [6.139, 4.213, 18.199], [9.805, 0.945, 14.536], [3.133, 5.343, 14.756], [7.6, 8.324, 15.588], [4.151, 9.964, 14.622], [7.498, 4.29, 14.192], [3.093, 2.972, 16.139], [0.17, 2.782, 19.841], [5.253, 6.339, 19.063], [1.211, 7.719, 17.413], [7.968, 2.94, 16.126], [2.485, 8.504, 15.401], [1.4, 9.688, 19.438], [0.118, 5.756, 19.935], [0.699, 6.252, 14.007], [9.193, 5.219, 15.505], [8.201, 3.01, 18.672]]}, "structure_after_r2SCAN": {"cell_angstrom": [10.5, 10.5, 30.0], "elements": "Si Si O O Si O O Si O Si Si Si O O O O Si Si O O O O Si O O O O O Si O Si O O O O O Si O Si O Si O O O O O O O O O Si O Si Si Si Si O Si O O O O O Si Si O O O O O O Si O O O O O O Hf O O O O O Hf O O Hf O Hf O O Hf O O O Hf Hf O Hf Hf O O Hf O O O O Hf Hf O Hf Hf Hf O O O O Hf O O O O O O O Hf O Hf Hf O O Hf O O O O Hf Hf Hf O Hf O O O La La Ba O La La La La O O O O O O O Ba O O", "tags": "1001111011100101110100101010010110101001110001111110100011100001001110101122122121122222211111211212222112122221212111122211111121222121212111221111111111111111111", "positions_angstrom": [[4.618, 4.969, 14.32], [10.06, 7.42, 6.506], [2.42, 7.739, 7.644], [5.997, 10.306, 11.058], [1.587, 0.973, 12.223], [0.691, 3.429, 9.684], [5.805, 5.734, 10.119], [6.4, 3.985, 7.052], [6.444, 9.351, 13.6], [0.945, 8.72, 16.07], [8.047, 2.592, 11.42], [7.18, 6.887, 6.2], [9.618, 8.591, 7.558], [0.368, 10.288, 12.294], [2.889, 2.609, 8.569], [0.643, 9.359, 9.868], [0.418, 3.704, 11.263], [7.193, 4.903, 9.793], [6.654, 5.325, 6.11], [0.919, 5.044, 11.868], [2.307, 5.9, 5.849], [6.117, 7.909, 5.469], [4.682, 5.178, 11.183], [0.992, 3.598, 7.043], [4.029, 4.012, 10.278], [8.722, 7.001, 5.64], [9.653, 7.962, 11.585], [6.251, 1.048, 8.616], [8.091, 9.01, 7.923], [5.189, 4.892, 12.711], [3.432, 8.661, 8.495], [2.235, 0.717, 10.76], [2.469, 0.846, 13.539], [0.709, 1.144, 8.49], [6.936, 3.618, 10.786], [4.889, 4.062, 7.622], [8.315, 6.974, 11.619], [2.571, 5.163, 8.323], [4.986, 8.916, 6.094], [3.657, 8.194, 9.968], [1.565, 0.116, 9.396], [1.802, 8.162, 11.938], [0.806, 8.001, 5.602], [0.138, 6.085, 7.267], [6.625, 2.439, 6.471], [6.973, 7.895, 11.443], [8.13, 1.302, 10.458], [8.272, 6.315, 13.074], [9.31, 3.562, 11.381], [8.336, 5.945, 10.326], [3.298, 7.78, 11.45], [2.778, 10.134, 8.487], [0.429, 8.906, 11.404], [1.266, 2.675, 8.378], [3.678, 4.028, 8.689], [6.469, 0.862, 6.992], [3.499, 6.219, 11.528], [6.044, 9.028, 12.084], [7.803, 2.179, 12.94], [7.447, 4.266, 8.252], [7.717, 10.283, 6.936], [4.834, 8.659, 7.7], [3.55, 8.438, 5.408], [6.998, 0.315, 9.88], [1.484, 5.181, 7.097], [7.299, 7.582, 7.686], [10.108, 8.485, 15.178], [7.838, 9.512, 9.409], [0.866, 2.408, 12.222], [5.354, 0.035, 6.067], [4.442, 8.567, 12.317], [2.321, 7.546, 6.03], [2.418, 5.91, 18.873], [3.889, 4.336, 17.272], [3.474, 4.153, 24.389], [5.919, 7.647, 24.437], [7.543, 0.71, 20.835], [6.239, 5.895, 22.625], [7.356, 0.647, 22.905], [2.334, 2.25, 18.565], [3.518, 5.892, 22.429], [0.959, 10.227, 16.687], [2.403, 7.59, 20.77], [8.773, 9.395, 22.428], [7.357, 4.146, 22.911], [8.727, 7.648, 24.386], [3.473, 0.648, 24.38], [2.108, 7.644, 22.907], [5.914, 0.643, 24.43], [0.653, 0.846, 18.369], [4.802, 3.787, 20.096], [7.937, 10.254, 15.914], [8.11, 9.375, 20.051], [5.679, 5.964, 15.107], [8.721, 0.649, 24.381], [7.35, 7.591, 20.767], [9.248, 3.935, 16.994], [10.021, 5.895, 24.014], [0.78, 4.185, 17.091], [2.108, 4.146, 22.911], [4.772, 9.393, 24.008], [6.238, 2.397, 22.623], [0.993, 9.396, 22.627], [8.521, 6.011, 20.051], [9.504, 7.932, 19.54], [5.918, 4.142, 24.44], [3.853, 0.611, 16.41], [8.766, 2.4, 22.429], [4.77, 5.894, 24.016], [2.104, 0.647, 22.909], [3.517, 2.403, 22.43], [7.901, 1.046, 17.402], [7.359, 7.645, 22.91], [3.552, 2.205, 20.283], [0.989, 5.895, 22.62], [9.993, 1.834, 16.984], [4.458, 0.49, 19.729], [3.778, 8.757, 18.562], [8.699, 2.337, 20.332], [8.725, 4.153, 24.386], [3.521, 9.393, 22.424], [0.988, 2.396, 22.619], [2.168, 0.778, 20.861], [5.321, 8.726, 16.29], [2.384, 4.051, 20.761], [8.178, 5.402, 18.167], [0.928, 7.46, 19.213], [4.97, 3.447, 14.781], [10.02, 9.395, 24.016], [3.85, 5.63, 20.286], [0.669, 7.643, 24.436], [0.664, 0.647, 24.438], [4.77, 2.396, 24.015], [6.995, 9.678, 18.46], [0.668, 4.143, 24.437], [7.809, 4.177, 20.759], [3.477, 7.646, 24.379], [3.055, 9.52, 20.257], [10.019, 2.396, 24.013], [1.281, 4.138, 19.001], [9.287, 0.383, 19.056], [5.045, 10.183, 17.778], [6.244, 9.394, 22.617], [8.767, 5.897, 22.428], [5.99, 1.534, 17.678], [3.747, 6.791, 16.914], [6.02, 4.034, 18.067], [9.63, 0.808, 14.464], [3.103, 5.333, 14.686], [7.494, 8.11, 15.361], [4.028, 9.858, 14.546], [7.422, 4.179, 14.109], [3.014, 2.836, 15.991], [0.046, 2.64, 19.674], [5.138, 6.196, 18.973], [1.061, 7.558, 17.248], [7.845, 2.79, 16.01], [2.333, 8.391, 15.243], [1.267, 9.512, 19.283], [-0.016, 5.568, 19.737], [0.628, 6.167, 14.014], [9.137, 5.028, 15.39], [8.078, 2.829, 18.545]]}, "run_times": ["melt and quench of 2 cells with the learned potential PET-MAD, 64 runs (163 atoms): 2,052 to 6,384 s each on 4 vCPUs (AMD EPYC, Intel Xeon).", "r²SCAN relaxation, 128 runs (163 atoms): 150 to 1,364 s each on 16 vCPUs (AMD EPYC, Intel Xeon).", "HSE06 single point, 4 runs (163 atoms): 572 to 714 s each on 16 vCPUs (AMD EPYC)."]}